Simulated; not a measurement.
{"formula": "CsPuSeF2", "space_group": "Cmcm", "property": "plasma frequency and Fermi velocity", "method": {"name": "r²SCAN+rVV10", "program": "The DFT code and BoltzTraP2 26.3.1", "known_error": "In our tests on 28 metals, its plasma frequencies missed the measured ones by 13% in the median and were mostly too high, most of all in the magnets Fe and FeSn, at 1.7 and 2.6 times the measured."}, "notes": ["BoltzTraP2 interpolated the bands from 14039 irreducible k-points. The sums over the Fermi surface are at 300 K, without spin–orbit coupling. The plasma frequency is Drude's, unscreened. All electrons are taken to have one mean free path λ, which isn't calculated. Correlations that make electrons heavier are left out.", "In reality an actinide's 5f bands are much changed by spin–orbit coupling and by correlation, which are left out, so these figures are only a rough guide wherever those bands reach the Fermi level.", "These are the figures of the magnetic order that is given, and can change much with that order.", "The remaining notes are on the crystal's structure and ground state.", "A partly filled 5f shell has several states in r²SCAN, and a calculation can end in one that is up to 0.1 eV per atom above the lowest, with another gap and another ranking of the magnetic orders.", "r²SCAN+rVV10 can give a metal moments that are too large, or that the real one lacks, and can choose the wrong order."], "caution": "Some of these results are doubtful; see the notes after them.", "values": {"plasma_frequency_eV": 0.31, "rms_fermi_velocity_1e5_m_per_s": 2.44, "resistivity_times_mean_free_path_1e-16_ohm_m2": null, "lowest_plasma_frequency_eV": 0.01, "highest_plasma_frequency_eV": 0.4, "resistivity_times_mean_free_path_along_best_axis_1e-16_ohm_m2": 789, "resistivity_times_mean_free_path_along_worst_axis_1e-16_ohm_m2": null, "spin_polarisation_of_current_percent": 100}, "structure": {"cell": {"a": 4.162, "b": 14.712, "c": 8.271}, "sites": [["Cs", "4c", 0, 0.2636, 0.25], ["Pu", "4a", 0, 0, 0], ["Se", "4c", 0, 0.5279, 0.25], ["F", "8f", 0, 0.147, 0.5453]], "relaxed_in": "r²SCAN+rVV10", "starting_structure": "a calculated one from the Alexandria database"}, "ground_state": {"method": "r²SCAN+rVV10", "program": "dft", "energy_above_hull_meV_per_atom": 51, "magnetic_order": "ferromagnetic", "kind_of_order_is_decided_in_this_method": false}, "notes_on_the_results": {"notes": ["The plasma frequency is 0.40 eV along c, 0.36 along a and 0.01 along b, with a root mean square of 0.31.", "The resistivity times λ is 789 × 10⁻¹⁶ Ω m² along c, 959 along a and over 100000 along b, with a harmonic mean of 1300. A product of over 999 isn't given as a value, since it is only rough, and the k-mesh's noise can make it far too low.", "The mean plasma frequency is 0.31 eV for the majority spin and 0.00 eV for the minority spin, which add in squares. In these sums the two spins have 0.02 and 0.00 states per eV and atom. With one relaxation time, the current's spin polarisation is 100%, in favour of the majority spin.", "A plasma frequency under 0.2 eV may be mostly the k-mesh's noise.", "In this method it has few carriers, whose number rests on a slight overlap of the bands, so these figures are only rough.", "The remaining notes are on the crystal's structure and ground state.", "The ground state's moments on plutonium are the spins alone, without the orbital moments that spin–orbit coupling brings. The real moments on plutonium, and their order, may be quite different, or they may vanish.", "The magnetic order is undecided, since the lowest states are too close to rank with confidence.", "The magnetic order is in doubt, since the runs that ranked the orders may have filled the orbitals differently.", "r²SCAN puts the filled 5f levels of plutonium too high and the empty ones too low, which can close a gap, and then makes its magnetic order unreliable. Such salts are usually insulators, so the real crystal may well have a gap.", "Spin–orbit coupling takes the ground state's density of states at the Fermi level from 0.03 to 0.18 per eV per atom."]}, "run_times": {"this_property": ["r²SCAN+rVV10 single point with band energies, 37 runs (10 atoms, 160 k-points, spin-polarised): from 40 s (bands at 320 k-points) to 3.6 min (bands at 936 k-points) on 16 vCPUs, summing to 73 min.", "BoltzTraP2, band interpolation and Boltzmann transport, 5 runs (10 atoms): from 3 s (4 bands, 66 irreducible k-points) to 41 s (5 bands, 2,576 irreducible k-points) on 4 vCPUs (AMD EPYC), summing to 57 s.", "BoltzTraP2, band interpolation and Boltzmann transport, 2 runs (10 atoms, 5 bands): 2.6 min (7,040 irreducible k-points) and 14 min (14,039 irreducible k-points) on 32 vCPUs.", "Together these used 28 vCPU-hours."]}}